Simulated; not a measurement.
{"formula": "CoTe", "space_group": "P6_3/mmc", "property": "electric field gradients and quadrupole couplings", "method": {"name": "r²SCAN", "program": "dft", "known_error": "In our tests on 74 crystals, none a known magnet or with a U, 83 quadrupole couplings lay typically 10% from the measured ones, but small ones can be far off, and in four salts with nearly degenerate d orbitals Fe's Mössbauer splittings were mostly 1.6 to 3 times too large."}, "notes": ["The gradients are for atoms at rest. Vzz is the tensor's principal value of largest size. A coupling is the size of eQVzz/h, for the isotope's tabulated quadrupole moment Q (Stone, IAEA, INDC(NDS)-0833, 2021).", "Spin–orbit coupling is left out, which can move the gradients at and beside Te. In our tests it moved some heavy elements' by next to nothing, and Bi's in Bi₂Se₃ by over half.", "The gradients are those of the magnetic state, whose order, uneven filling of the orbitals or slight distortion can give a site a gradient or an asymmetry that the structure's symmetry forbids. Where it makes a site's atoms differ, the largest is given. An NQR line leaves out the hyperfine field of that order, which would split it.", "The remaining notes are on the crystal's structure and ground state.", "A non-collinear magnetic order, of which none was calculated, may be lower.", "r²SCAN can give a metal moments that are too large, or that the real one lacks, and can choose the wrong order.", "r²SCAN puts the magnetic metals Cr, Fe and Co too low in energy beside many of their compounds, so this crystal's energy above the hull may be too high."], "caution": "Some of these results are doubtful; see the notes after them.", "values": {"sites": {"Co": {"Vzz_1e21_V_per_m2": 2.44, "asymmetry": 0.46, "Vzz_axis": "at 69° to its shortest bond (to Te)", "isotope": "59Co", "quadrupole_coupling_size_MHz": 24.8, "highest_NQR_line_MHz": 5.2}, "Te": {"Vzz_1e21_V_per_m2": -12.6, "asymmetry": 0.9}}}, "structure": {"cell": {"a": 4.019, "c": 5.336}, "sites": [["Co", "2a", 0, 0, 0], ["Te", "2c", "1/3", "2/3", 0.25]], "relaxed_in": "r²SCAN", "starting_structure": "a calculated one from the Materials Project"}, "ground_state": {"method": "r²SCAN", "program": "dft", "energy_above_hull_meV_per_atom": 86, "magnetic_order": "antiferromagnetic"}, "notes_on_the_results": {"notes": ["By Löwdin's projections, Co's d orbitals hold 7.91 electrons, and dxy + dx²−y² − (dxz + dyz)/2 − dz² is +0.03, with z along the axis of Vzz. These counts move charge from anions to cations, so they compare only between sites with like neighbours, and to about 0.03 electron. A positive imbalance makes Vzz more positive, but uneven p orbitals, which aren't counted, often outweigh it.", "At Te, a coarser mesh of k-points may change the gradient by up to a quarter, or by 0.04 × 10²¹ V/m² where it is small.", "Where the asymmetry is near 1, Vzz's sign and axis say little.", "The remaining notes are on the crystal's structure and ground state.", "In its magnetic order, a distortion strains the crystal by up to 1.2% and shifts atoms by up to 0.04 Å, which is averaged out in the structure that is given."]}, "run_times": {"this_property": ["r²SCAN single point with electric field gradients, 2 runs (8 atoms, spin-polarised): 41 s (1,260 k-points) and 49 s (2,640 k-points) on 16 vCPUs (AMD EPYC).", "r²SCAN single point (8 atoms, 1,664 k-points, spin-polarised): 66 s on 16 vCPUs (AMD EPYC).", "Together these used 42 vCPU-minutes."]}}